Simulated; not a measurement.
{"formula": "MgGeSb2", "space_group": "I-42d", "property": "quasiparticle band gap", "method": {"name": "G₀W₀ from r²SCAN, without phonons or spin–orbit coupling, but for the values that name the coupling", "program": "dft", "known_error": "In our tests on 16 semiconductors with heavy atoms, none an oxide, G₀W₀ from r²SCAN missed the measured band gap by 0.2 eV on average without spin–orbit coupling, and by 0.13 with it."}, "notes": ["For the gap with spin–orbit coupling, each band edge is moved as the coupling moves it in r²SCAN.", "The DFT code gives the quasiparticle levels, and our own scripts extrapolate them in plane waves and k-points and interpolate them onto a denser mesh of k-points."], "values": {"band_gap_eV": 1.1, "gap_type": "direct", "valence_top_at": "Γ", "conduction_bottom_at": "Γ", "least_direct_gap_eV": 1.1, "numerical_error_eV": 0.06, "quasiparticle_weight_at_valence_top": 0.75, "quasiparticle_weight_at_conduction_bottom": 0.76, "gap_between_the_same_states_in_r²SCAN_eV": 0.76, "gap_between_the_same_states_with_bare_exchange_eV": 5.1, "band_gap_with_spin_orbit_eV": 0.94, "least_direct_gap_with_spin_orbit_eV": 0.94}, "structure": {"cell": {"a": 6.41, "c": 12.089}, "sites": [["Mg", "4a", 0, 0, 0], ["Ge", "4b", 0, 0, 0.5], ["Sb", "8d", 0.2717, 0.25, 0.125]], "relaxed_in": "r²SCAN+rVV10", "starting_structure": "a calculated one from the Alexandria database"}, "ground_state": {"method": "r²SCAN+rVV10", "program": "dft", "energy_above_hull_meV_per_atom": 94, "band_gap_eV": 0.75, "band_gap_with_spin_orbit_eV": 0.59, "magnetic_order": "none"}, "notes_on_the_results": {"notes": ["G₀W₀ starts from r²SCAN without rVV10, whose gap on this structure is 0.76 eV.", "On 64 k-points, with the screening and the empty bands cut off at 100 eV, G₀W₀'s gap is an unconverged 1.16 eV. Extrapolating the mesh, from 32 and 64 points, changes that by +0.03 eV. Extrapolating the basis, by runs with harder PAW files and cutoffs of up to 260 eV on a coarser mesh, and by a remainder that is fitted to higher cutoffs in small cells, changes it by −0.10 eV. The numerical error is about ±0.06 eV, mostly from the basis."]}, "run_times": {"this_property": ["G₀W₀@r²SCAN quasiparticle energies with their ground state, 4 runs (8 atoms): from 12 s (4 k-points, 618 bands, 100 eV screening cutoff) to 48 s (32 k-points, 618 bands, 100 eV screening cutoff) on 4 vCPUs (AMD EPYC), summing to 2.2 min.", "G₀W₀@r²SCAN quasiparticle energies with their ground state, 2 runs (8 atoms): 31 s (4×4×4 k-mesh, 618 bands, 100 eV screening cutoff) and 56 s (4 k-points, 2,430 bands, 260 eV screening cutoff) on 16 vCPUs (AMD EPYC).", "r²SCAN+rVV10 single point with band energies, 2 runs (8 atoms, 5×5×5 k-mesh): 9 s (bands at 1 k-point) and 12 s (bands at 8 k-points) on 4 vCPUs (AMD EPYC).", "r²SCAN single point, 2 runs (8 atoms): 8 s (36 k-points) and 11 s (147 k-points) on 4 vCPUs (AMD EPYC).", "r²SCAN single point with band energies, 2 runs (8 atoms, 5×5×5 k-mesh): 9 s (bands at 7 k-points) and 21 s (bands at 61 k-points) on 4 vCPUs (AMD EPYC).", "r²SCAN+SOC single point with band energies (8 atoms, 75 k-points, with a search for the band edges over many further k-points): 15 s on 16 vCPUs (AMD EPYC).", "r²SCAN single point with band energies (8 atoms, 5×5×5 k-mesh, bands at 1 k-point): 10 s on 4 vCPUs (AMD EPYC).", "Together these used 41 vCPU-minutes."]}}